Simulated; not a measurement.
{"formula": "Pt3In", "space_group": "Pm-3m", "property": "core-level shift in X-ray photoemission", "of": {"line": "In 3d", "reference": "indium, in space group 139"}, "method": {"name": "r²SCAN without spin–orbit coupling, with a core electron lifted to the Fermi level on one atom in a supercell of 32 atoms, and the valence electrons relaxed (ΔSCF). Our own script subtracts the reference crystal's result", "program": "VASP 6.6.1", "known_error": "In our tests on 43 lines of metals it missed the measured shifts by 0.3 eV on average, and Pd's and Pt's in intermetallics were about 0.6 too high."}, "notes": ["A positive shift is a higher binding energy than the reference's. The initial-state part is from the level's depth in the ground state, and the screening part is positive where the hole is screened less well than in the reference. Satellites, vibrations and surfaces are left out.", "The level's depth is from the crystal's own cell, and the screening part from two runs of the supercell with the same settings, with the hole and without. There the hole's atom is a species of its own, and the others may have softer PAW files.", "The reference was calculated at its measured structure."], "caution": "The crystal's structure or ground state is in some doubt; see the notes after the results.", "structure": {"cell": {"a": 4.014}, "sites": [["Pt", "3c", 0, 0.5, 0.5], ["In", "1a", 0, 0, 0]], "relaxed_in": "r²SCAN", "starting_structure": "a measured one from the Crystallography Open Database"}, "values": {"binding_energy_from_the_fermi_level_eV": 443.62, "binding_energy_shift_eV": -0.28, "initial_state_part_eV": -0.57, "screening_part_eV": 0.29, "counted_from": "the Fermi level", "reference_counted_from": "the Fermi level"}, "ground_state": {"method": "r²SCAN", "program": "our DFT code", "energy_above_hull_meV_per_atom": 0, "magnetic_order": "none"}, "notes_on_the_results": {"notes": ["The remaining notes are on the crystal's structure and ground state.", "Learned potentials relaxed some other structures of this formula and put them higher, and DFT didn't calculate them, so one may still be lower."]}, "run_times": {"this_property": ["VASP, r²SCAN ground state with its core levels, 2 runs: 35 s (4 atoms, 3,456 k-points) and 42 s (1 atom, 20×20×20 k-mesh) on 16 vCPUs (AMD EPYC).", "VASP, r²SCAN ΔSCF core-level binding energy from a ground state and a core-hole run, 2 runs: 2.6 min (32 atoms, 54 k-points) and 4.8 min (27 atoms, 75 k-points) on 16 vCPUs (AMD EPYC).", "Together these used 2.3 vCPU-hours.", "Its runs, timed or not, include those on its reference."]}}